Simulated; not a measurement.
{"material": "amorphous Zn₇₇Ge₁₃Si₁₀ oxide", "nominal_atomic_percent": {"Ge": 5.83, "O": 55.16, "Si": 4.48, "Zn": 34.53}, "how_its_cells_were_made": "The learned potential PET-MAD-S 1.6 cooled 6 melts of about 100 atoms (starting temperature 2400 to 2700 K) at 53 to 60 K/ps, with its pressure corrected to DFT's, to 45% of their starting temperature, and then to 300 K in a few ps. VASP, in r²SCAN+rVV10 without spin, then relaxed each glass's atoms and volume at 0 K. Springs kept the hot anions from pairing. So fast a quench leaves more disorder than a real glass has, and the composition may really crystallise or unmix.", "cell": "Number 2 of 6. One cell's values scatter about the glass's.", "atoms_in_the_cell": {"Ge": 6, "O": 57, "Si": 5, "Zn": 35}, "structure": {"method": "A learned potential's quench, last relaxed in r²SCAN+rVV10 by our DFT code.", "cubic_cell_side_angstrom": 10.625, "positions_angstrom": {"Ge": [[7.86, 1.9, 10.56], [1.85, 1.65, 1.77], [9.53, 5.5, 3.53], [2.37, 7.84, 6.89], [4.9, 0.08, 2.95], [8.15, 1.13, 7.41]], "O": [[4.8, 2.6, 9.32], [10.27, 3.97, 3.92], [4.38, 6.96, 2.85], [8.48, 3.24, 0.87], [6.4, 1.51, 0.76], [9.23, 7.95, 9.88], [0.64, 7.73, 7.29], [2.5, 3.93, 9.39], [7.87, 5.37, 9.78], [4.82, 5.3, 9.64], [6.63, 0.31, 7.1], [2.85, 5.98, 0.88], [5.7, 8.38, 7.83], [6.76, 5.72, 7.4], [3.28, 2.56, 1.33], [7.88, 2.55, 3.55], [0.62, 9.74, 4.82], [3.94, 10.47, 1.47], [1.39, 4.17, 6.57], [2.75, 9.55, 7.0], [9.36, 10.56, 7.86], [2.34, 5.2, 3.22], [7.62, 2.19, 8.8], [6.16, 3.02, 6.2], [9.71, 5.75, 1.82], [10.06, 0.97, 3.33], [4.18, 9.83, 4.31], [9.2, 0.69, 0.03], [3.2, 6.84, 8.06], [8.3, 9.86, 5.13], [1.16, 0.19, 1.05], [6.4, 7.79, 4.79], [7.79, 5.43, 4.07], [4.47, 10.52, 9.11], [2.86, 7.1, 5.38], [4.04, 4.03, 4.8], [0.65, 2.86, 1.21], [4.16, 4.25, 7.37], [8.56, 7.79, 6.89], [6.39, 9.83, 2.57], [1.64, 1.24, 8.78], [2.01, 1.15, 3.48], [9.34, 8.76, 2.4], [1.95, 7.89, 2.47], [5.61, 4.43, 1.99], [10.25, 6.77, 4.51], [6.97, 6.97, 1.42], [4.8, 8.19, 10.32], [6.84, 9.62, 9.95], [3.8, 1.86, 6.5], [0.77, 1.58, 5.7], [8.74, 2.1, 6.11], [1.97, 8.64, 9.97], [5.06, 1.73, 3.41], [10.01, 3.4, 8.97], [9.1, 4.77, 6.5], [0.49, 5.7, 9.92]], "Si": [[5.45, 9.2, 9.21], [2.86, 6.51, 2.41], [4.61, 3.3, 6.11], [4.06, 4.0, 9.01], [0.7, 0.69, 4.37]], "Zn": [[0.88, 4.59, 8.38], [1.89, 2.27, 7.21], [3.42, 0.16, 5.7], [1.7, 4.47, 0.5], [6.9, 9.06, 6.38], [5.25, 1.33, 7.95], [0.17, 1.84, 9.79], [8.25, 0.95, 4.43], [9.6, 2.82, 2.48], [8.71, 9.72, 9.49], [10.36, 3.35, 5.81], [3.29, 7.01, 9.99], [7.96, 6.94, 8.6], [9.53, 4.7, 10.59], [7.72, 8.81, 3.6], [9.86, 9.31, 6.33], [0.36, 8.27, 3.51], [9.94, 10.43, 1.67], [2.38, 5.12, 5.17], [8.85, 7.33, 1.06], [0.46, 7.56, 9.47], [5.07, 6.36, 7.85], [6.29, 5.34, 0.32], [4.46, 7.91, 4.53], [4.52, 1.33, 0.18], [6.18, 6.05, 2.96], [6.44, 2.72, 2.35], [3.95, 3.68, 2.87], [6.08, 8.65, 1.09], [2.43, 9.26, 1.14], [2.44, 10.18, 8.89], [7.63, 3.66, 5.17], [8.16, 4.22, 8.16], [10.05, 6.44, 6.46], [7.41, 6.42, 5.78]]}}, "density": {"method": "The volume that VASP's r²SCAN+rVV10 gave after the learned potential's quench.", "known_error": "It was 4% from the measured density (root mean square) in 45 oxide glasses and dense films.", "g_per_cm3": 5.23}, "thermal_conductivity": {"method": "Calculated by the harmonic theory of Allen and Feldman, in r²SCAN+rVV10 without spin, by our plane-wave PAW DFT code. That relaxed the cell's atoms again at its volume, to 0.003 eV/Å, and found its force constants by perturbation theory, at 500 eV and Γ. They were interpolated to 4×4×4 wavevectors, with the long-ranged forces of the Born charges. A mode's diffusivity sums its couplings to the others by the heat flux, and we gave that sum's delta function a Gaussian's standard deviation of 0.96 meV, which is four spacings of the lower half of the modes. The modes have Bose–Einstein statistics, and the structure is frozen at every temperature. Anharmonicity, the long free paths of sound waves, any electrons' heat and a film's interfaces are left out.", "known_error": "It usually reads low, and it failed its check on films. For about 55 bulk oxide glasses at room temperature, it gave a median 0.8 of the measured value, and 0.65 to 1.1 for eight in ten. About a quarter of those were measured as diffusivities, which we multiplied by our own heat capacities. For 19 oxide and nitride films the median was 0.8 too, but that range was 0.5 to 1.6, and it predicted the changes between one laboratory's films no better than assuming none. In–Zn and In–Ga–Zn oxides read 0.45 to 0.75, and no oxide of Hf or Zr could be checked. Other temperatures are nearly unchecked, and the cold values can be much lower still, as Si₃N₄'s was at 100 K.", "at_300_k_w_per_m_k": 0.767, "along_x_y_and_z_at_300_k_w_per_m_k": [0.692, 0.798, 0.811], "by_temperature_w_per_m_k": {"100 K": 0.475, "150 K": 0.603, "200 K": 0.682, "250 K": 0.733, "300 K": 0.767, "400 K": 0.808, "500 K": 0.83, "600 K": 0.844}}, "dielectric_response": {"method": "Perturbation theory in r²SCAN+rVV10 by our DFT code, on a shifted 2×2×2 mesh, with the ions' part from the harmonic modes at Γ. One soft mode can dominate that part in a cell.", "known_error": "These weren't themselves checked against measurements. In 356 oxide cells both constants were a median 2% above those of a method in VASP, whose static constant erred by about 25% against measured oxides. That one was 1.6 to 1.8 times too high for five of nine films with much La or Zr, and only 0.4 to 0.6 of the four highest measured constants, those of Nb₂O₅, SrTa₂O₆, LaLuO₃ and a bismuth borate.", "electronic_dielectric_constant": 3.76, "static_dielectric_constant": 12.5, "mean_born_charges_e": {"Ge": 3.26, "O": -1.94, "Si": 3.21, "Zn": 2.15}}, "run_times": ["r²SCAN+rVV10 relaxation, perturbation theory with a field and Allen–Feldman sums in our DFT code (103 atoms): 612 s on 16 vCPUs (AMD EPYC)."]}